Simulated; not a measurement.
{"formula": "CoNi3Al4", "space_group": "P4/mmm", "property": "orbital make-up of the electronic states", "method": {"name": "r²SCAN, with Löwdin's projections of the states", "program": "our DFT code", "known_error": "In our tests on 61 crystals, our DFT code and VASP agreed within 0.05 eV on a centre and 1 point on a share nine times in ten, but another choice of orbitals often changes a share by 10 to 60% of itself, and typically moves a centre by 0.1 eV, or by 0.3 for an early metal's d and 0.7 for a metal's p."}, "notes": ["Our DFT code projects the states on free atoms' orbitals, made orthogonal by Löwdin's method, and our own script averages over energy, so counts and shares are approximate.", "A shell's centre is the mean energy of the middle 80% of its filled states, over all its element's atoms, and its marks are the means around their 10% and 90% points. Its count includes its share of the bonds, so a formally empty shell has one too.", "Energies are from the Fermi level, and states are counted down to −12 eV, or −17 for Al 3p. A shell may have gaps between its marks, so its centre is a mean and needn't be a level. Weight in a distant band can pull a mark far out, and the centre too.", "Densities of states are of both spins, and are converged to about 5%, except beside narrow peaks and in dips. Those at the Fermi level are averaged over about 0.1 eV, so beside a steep edge they take in its tail.", "The rest of the states lies in shells that aren't named, such as most elements' outer s, or in no orbital, as between the atoms. Most metals' empty p shells aren't projected on, so their neighbours' counts and shares take in part of that weight.", "The remaining notes are on the crystal's structure and ground state.", "r²SCAN puts the magnetic metals Cr, Fe and Co too low in energy beside many of their compounds, so one that has been made can seem unstable, most of all where that element is among its competing phases.", "r²SCAN can give a metal moments that are too large, or that the real one lacks, and can choose the wrong order."], "structure": {"cell": {"a": 2.86, "c": 11.409}, "sites": [["Co", "1a", 0, 0, 0], ["Ni", "1b", 0, 0, 0.5], ["Ni", "2g", 0, 0, 0.2482], ["Al", "2h", 0.5, 0.5, 0.1216], ["Al", "2h", 0.5, 0.5, 0.3744]], "relaxed_in": "r²SCAN", "starting_structure": "a calculated one from the Alexandria database"}, "values": {"filled_shells": {"Co 3d": {"electrons_per_atom": 8.1, "centre_eV": -1.92, "lower_mark_eV": -3.9, "upper_mark_eV": -0.8}, "Ni 3d": {"electrons_per_atom": 9.0, "centre_eV": -2.41, "lower_mark_eV": -4.1, "upper_mark_eV": -1.1}, "Al 3p": {"electrons_per_atom": 2.4, "centre_eV": -4.51, "lower_mark_eV": -8.4, "upper_mark_eV": -1.3}}, "states_at_the_fermi_level_per_eV_per_atom": 0.39, "mean_states_per_eV_per_atom_in_ranges_from_the_fermi_level": {"−1.5 to 0 eV": 0.67, "−0.3 to 0 eV": 0.5, "0 to 0.3 eV": 0.33, "0 to 1.5 eV": 0.29}, "shares_at_the_fermi_level_percent": {"Ni 3d": 45, "Al 3p": 27, "Co 3d": 16, "the rest": 12}, "states_at_the_fermi_level_per_eV_per_atom_of_its_element": {"Co 3d": 0.49, "Ni 3d": 0.46, "Al 3p": 0.21}}, "ground_state": {"method": "r²SCAN", "program": "our DFT code", "energy_above_hull_meV_per_atom": 6, "magnetic_order": "antiferromagnetic"}, "notes_on_the_results": {"notes": ["Within 1.5 eV of the Fermi level the density of states, per eV and atom and averaged over about 0.1 eV, is highest (1.17) at the lower end of that range. Within 1.5 eV of the Fermi level it is lowest (0.21) at the upper end of that range."]}, "run_times": {"this_property": ["Our DFT code, r²SCAN single point with density of states (16 atoms, 432 k-points, 1,587-point k-mesh for the density of states, spin-polarised): 38 s on 16 vCPUs (AMD EPYC)."]}}